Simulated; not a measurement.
{"formula": "CeMnAsO", "space_group": "P4/nmm", "property": "relaxed structure and formation energy", "method": {"name": "r²SCAN", "program": "dft", "known_error": "On compounds other than oxides and halides in our tests, it missed measured formation enthalpies by 0.06 eV per atom and volumes by 1.6% on average."}, "notes": ["The hull is built from a list of measured and predicted phases of these elements, in the same method. Most of those were relaxed by a learned potential and then loosely by DFT, which in a few left the potential's cell as it was.", "In our tests the cohesive energies of 22 transition metals missed by 0.4 eV per atom on average, and a compound carries its elements' errors in proportion.", "Our list of phases has no other structure of this formula, so none was compared.", "r²SCAN leaves the 4f electron of trivalent Ce at the Fermi level, which can make an insulator a metal. A partly filled 4f shell has several states in r²SCAN, and a calculation can end in one that is up to 0.1 eV per atom above the lowest.", "Beside the open 4f shell of trivalent Ce, Eu or Yb, the gap in r²SCAN usually opens at the 4f levels, and was 4 to 8 times too narrow in our tests on five oxides.", "r²SCAN can choose the wrong magnetic order, or give one to a crystal that really has none.", "The moment on Ce is the spin alone, without the orbital moment, which opposes the spin and is usually larger."], "caution": "Some of these results are doubtful; see the notes after them.", "values": {"formation_energy_eV_per_atom": -2.146, "energy_above_hull_meV_per_atom": 0, "cohesive_energy_eV_per_atom": 5.37, "band_gap_eV": 0.19, "gap_is_direct": false, "least_direct_gap_eV": 0.26, "density_g_per_cm3": 6.4, "volume_Å3_per_atom": 18.54, "magnetic_order": "antiferromagnetic", "kind_of_order_is_decided_in_this_method": true, "net_moment_μB_per_formula_unit": 0.0, "dimensions_of_bonding": 3, "is_polar": false, "nearest_neighbours_Å": {"Ce–O": 2.36, "Mn–As": 2.54}, "neighbours": {"Ce": "4 O at 2.36 Å and 4 As at 3.38 Å [1 more As at 4.13 Å]", "Mn": "4 As at 2.54 Å and 4 Mn at 2.89 Å [MnAs₄ tetrahedron]", "As": "4 Mn at 2.54 Å and 4 Ce at 3.38 Å", "O": "4 Ce at 2.36 Å"}, "shortest_distances_of_other_pairs_Å": {"Ce–Ce": 3.73, "Ce–Mn": 3.85}, "lowest_mixture_of_other_formulas": [{"formula": "Ce7O12", "space_group": "R-3", "share_of_atoms": 0.396, "formation_energy_eV_per_atom": -3.749, "structure_is_from": "the Materials Project"}, {"formula": "CeAs", "space_group": "Fm-3m", "share_of_atoms": 0.208, "formation_energy_eV_per_atom": -1.752, "structure_is_from": "the Materials Project"}, {"formula": "Mn3As2", "space_group": "Ibam", "share_of_atoms": 0.208, "formation_energy_eV_per_atom": -0.43, "structure_is_from": "our own calculations"}, {"formula": "Mn2As", "space_group": "P4/nmm", "share_of_atoms": 0.188, "formation_energy_eV_per_atom": -0.364, "structure_is_from": "the Materials Project"}], "energy_above_that_mixture_meV_per_atom": -139}, "structure": {"origin_choice": 2, "cell": {"a": 4.082, "c": 8.903}, "sites": [["Ce", "2c", 0.25, 0.25, 0.3672], ["Mn", "2a", 0.75, 0.25, 0], ["As", "2c", 0.25, 0.25, 0.8307], ["O", "2b", 0.75, 0.25, 0.5]], "relaxed_in": "r²SCAN", "before_relaxation": {"source": "a calculated one from the Materials Project", "space_group": "P4/nmm", "origin_choice": 2, "cell": {"a": 4.053, "c": 8.945}, "sites": [["Ce", "2c", 0.25, 0.25, 0.3643], ["Mn", "2a", 0.75, 0.25, 0], ["As", "2c", 0.25, 0.25, 0.8074], ["O", "2b", 0.75, 0.25, 0.5]]}}, "measured": ["The measured magnetic order is antiferromagnetic, C-type for Mn, with Ce's moments ordered too, at 2 K, by neutron diffraction, on a powder (Zhang et al., arXiv:1411.3380, 2014).", "The measured ordered moment of its Ce atoms is 0.81 μB, the upper end of a model-dependent range from 0.75, at 2 K, by neutron diffraction, on a powder (Zhang et al., arXiv:1411.3380, 2014). In Ce the orbital moment opposes the spin and is often the larger, so the measured moment can't be compared with a calculated spin, and any nearness of the two is chance.", "The measured ordered moment of its Mn atoms is 3.32 μB, at 2 K, by neutron diffraction, on a powder (Zhang et al., arXiv:1411.3380, 2014).", "The measured Néel temperature of its Mn atoms is 347 K, by neutron diffraction, on a powder (Zhang et al., arXiv:1411.3380, 2014).", "The measured direction of the moments is in the basal plane, but along c for Mn above 35 K, at 2 K, by neutron diffraction, on a powder (Zhang et al., arXiv:1411.3380, 2014).", "A real order can be non-collinear, or repeat over a longer distance than any of the few arrangements that are calculated.", "An ordered moment that is measured by neutrons includes the orbital part, and in an antiferromagnet is lowered by zero-point fluctuations of the spins, while a calculated one is the spin within a sphere."], "notes_on_the_results": {"notes": ["DFT reaches this structure both by itself and after a learned potential has taken the relaxation's first steps. No distortion of lower symmetry was looked for, except any that an order of spins or orbitals brings, so the crystal may be unstable against one.", "Through its 4 As and 4 O, Ce shares faces with 4 Ce, edges with 4 Ce and 4 Mn, and corners with 4 Ce and 8 Mn. Through its 4 As, Mn shares edges with 4 Ce and 4 Mn, and corners with 8 Ce and 4 Mn (Mn–As–Mn 107°).", "The formation energy is relative to fcc Ce, antiferromagnetic δ-Mn (lower in r²SCAN than its usual form), black As (not its usual form) and O₂ molecules.", "The relaxed crystal is itself among the listed phases, one from the Materials Project, and the Materials Project or the COD lists a sample in its space group.", "In its magnetic order, a distortion shifts atoms by up to 0.02 Å, which is averaged out in the structure that is given.", "The band gap is indirect, from Γ to M. The least direct gap lies at Γ."]}, "run_times": {"relaxation_and_ground_state": ["r²SCAN single point, 16 runs (8 atoms, spin-polarised): from 32 s (64 k-points) to 3.8 min (576 k-points) on 4 vCPUs (AMD EPYC), summing to 29 min.", "r²SCAN single point, 8 runs (16 atoms, spin-polarised, light settings): from 25 s (196 k-points) to 1.9 min (192 k-points) on 16 vCPUs, summing to 6.2 min.", "r²SCAN relaxation, 10 runs (spin-polarised): from 94 s (8 atoms, 294 k-points, 9 steps) to 6.9 min (16 atoms, 243 k-points, 11 steps) on 16 vCPUs, summing to 33 min.", "r²SCAN relaxation (8 atoms, 100 k-points, spin-polarised, 6 steps): 88 s on 4 vCPUs (AMD EPYC).", "r²SCAN relaxation (16 atoms, 160 k-points, spin-polarised, 9 steps): 13 min on 32 vCPUs (AMD EPYC).", "r²SCAN relaxation, with its SCF unconverged (16 atoms, 160 k-points, spin-polarised, 1 step): 9.9 min on 16 vCPUs (Intel Xeon).", "r²SCAN single point with band energies (8 atoms, 252 k-points, bands at 175 k-points, spin-polarised): 64 s on 16 vCPUs (AMD EPYC).", "r²SCAN single point with band energies (8 atoms, 252 k-points, bands at 43 k-points, spin-polarised): 2.6 min on 4 vCPUs (AMD EPYC).", "Together these used 22 vCPU-hours."]}}